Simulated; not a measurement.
{"material": "amorphous Si₅₆N₂₇C₁₀H₇ at 2.392 g/cm³", "family": "covalent amorphous films", "design": {"base": "Si", "second": "C", "second_percent": 10, "third": "N", "third_percent": 27, "fourth": "H", "fourth_percent": 7, "packing": 91}, "nominal_atomic_percent": {"C": 10.0, "H": 7.0, "N": 27.0, "Si": 56.0}, "method": "One cell of this glass, which learned potentials quenched from the melt and DFT then relaxed. One cell's values scatter about the glass's. Springs hindered gas molecules from forming while it was hot, and where there is Si they also hinder any O from bonding to C or H. The density is an input. So fast a quench leaves far more dangling bonds than a real film has, and the composition may really crystallise or unmix. VASP then calculated the cells in r²SCAN+rVV10 at one k-point, without spin. A cell counts as relaxed if no force is over 0.15 eV/Å. A learned potential proposes how the ions follow a strain or a field, and directions in which it slides are pinned. That can leave one cell's modulus a fifth too high. The moduli are Voigt's averages, an upper bound. Neighbours are counted within 0.4 Å of the sum of their covalent radii but not across four-membered rings, and their means are over the atoms other than hydrogen. The mean bond length averages each kind of bond's median, and leaves out bonds to hydrogen. The formation energy is from the elements' crystals and molecules, whose runs had their own cutoff and k-meshes, with no correction. The electrons' responses are plain r²SCAN's. The spectrum is of independent electrons on a finer mesh, with the empty bands raised by HSE06's shift. The index is at 633 nm, from ε∞ in a finite field, with that spectrum's dispersion. A defect's absorption can pull a cell's index below √ε∞.", "check_against_measurements": {"summary": "Against measurements on deposited films, at their measured densities, this method's mean error, and its root-mean-square error in a change, were: Young's modulus 15% high and 31% (9 cases, and 4 with no value); index 31% high and 76% (10 cases, and 7 with no value); dielectric constant κ 4% low and 23% (13 cases, and 1 with no value). Over amorphous materials of all sorts, they were 1% high and 2% for 50 bond lengths, and 1% high and 13% for 53 coordination numbers. The index did no better than predicting no change. No formation energy or thermal conductivity was compared.", "properties": {"Young's modulus": {"bar": "missed, with an error in a change of 31%, against a bar of 22% and 143% for predicting no change", "least_change_taken_as_resolved": "37%"}, "dielectric constant κ": {"bar": "missed, with an error in a change of 23%, against a bar of 15% and 40% for predicting no change", "least_change_taken_as_resolved": "27%"}, "mean bond length": {"bar": "missed, with an error in a change of 2.7% among films, against a bar of 2% and 22% for predicting no change", "least_change_taken_as_resolved": "4%"}, "mean coordination number": {"bar": "missed, with an error in a change of 13% (15% among films), against a bar of 10% and 69% for predicting no change", "least_change_taken_as_resolved": "17%"}}, "failed": {"refractive index": "an error in a change of 76%, against a bar of 3.5% and 18% for predicting no change"}}, "atoms_in_the_cell": {"C": 10, "H": 8, "N": 28, "Si": 58}, "density_g_per_cm3": 2.392, "youngs_modulus_gpa": 147.428, "mean_coordination": 3.646, "mean_bond_length_angstrom": 1.968, "formation_energy_ev_per_atom": -0.367, "pressure_gpa": -4.138, "static_dielectric_constant": 10.741, "refractive_index": 2.85, "bulk_modulus_gpa": 72.52, "shear_modulus_gpa": 63.482, "electronic_dielectric_constant": 7.461, "hse06_gap_between_levels_at_gamma_ev": 0.695, "failures": [], "structure_from_the_learned_potential": {"cubic_cell_side_angstrom": 11.427, "positions_angstrom": {"C": [[4.419, 1.427, 5.92], [4.095, 5.883, 5.811], [2.711, 3.424, 7.519], [5.795, 3.948, 7.241], [3.606, 10.606, 7.703], [7.39, 2.049, 5.514], [1.849, 10.346, 2.058], [6.85, 1.559, 2.667], [8.149, 4.283, 3.419], [3.468, 10.584, 10.897]], "H": [[2.36, 3.883, 1.504], [4.03, 6.685, 8.646], [0.632, 0.661, 5.082], [1.028, 6.779, 2.665], [6.763, 1.341, 11.407], [11.337, 0.137, 3.447], [9.962, 7.486, 1.566], [0.013, 8.663, 0.946]], "N": [[5.301, 8.722, 6.078], [5.642, 4.211, 10.296], [8.12, 9.325, 6.211], [4.047, 0.955, 3.043], [4.715, 1.751, 8.854], [4.783, 2.972, 1.218], [1.997, 1.148, 9.294], [3.847, 5.688, 8.683], [2.728, 8.363, 9.261], [2.502, 8.214, 6.474], [8.935, 11.308, 4.315], [6.978, 6.777, 6.965], [6.414, 11.272, 7.293], [0.627, 6.977, 8.098], [6.098, 6.321, 4.194], [3.057, 3.539, 10.422], [5.924, 5.43, 1.535], [8.642, 4.701, 6.213], [3.35, 10.261, 4.733], [0.49, 10.801, 10.92], [7.777, 3.505, 0.713], [10.024, 10.701, 1.633], [2.297, 1.428, 0.762], [9.716, 2.026, 2.629], [3.602, 5.929, 2.875], [6.14, 10.926, 4.596], [3.632, 6.249, 11.328], [5.085, 3.551, 4.112]], "Si": [[0.465, 5.841, 6.776], [8.492, 11.308, 9.944], [9.881, 5.194, 3.37], [0.171, 10.124, 1.102], [8.479, 7.774, 6.982], [9.245, 10.734, 6.016], [4.064, 4.749, 7.273], [1.221, 1.81, 4.342], [8.567, 3.446, 5.052], [0.112, 6.683, 9.75], [5.119, 2.331, 2.784], [5.165, 10.426, 0.336], [4.854, 0.57, 7.54], [4.814, 8.739, 1.948], [6.079, 3.982, 0.533], [7.337, 5.09, 7.291], [4.485, 0.149, 4.527], [9.974, 0.318, 2.998], [3.681, 9.41, 6.223], [8.562, 10.458, 0.694], [10.605, 2.98, 3.905], [9.643, 8.176, 9.474], [2.303, 7.002, 3.41], [3.106, 2.45, 9.075], [0.073, 10.318, 7.449], [1.954, 0.291, 7.715], [7.808, 0.959, 7.043], [6.757, 0.44, 1.156], [8.912, 4.648, 11.391], [4.041, 4.98, 10.21], [7.102, 5.743, 2.869], [5.674, 2.806, 5.679], [4.488, 6.448, 1.442], [2.0, 0.323, 10.817], [8.013, 8.332, 11.187], [2.32, 7.449, 10.75], [6.422, 9.608, 9.963], [2.859, 9.33, 0.721], [4.655, 5.264, 4.126], [8.737, 4.421, 9.111], [9.736, 6.023, 5.729], [10.681, 10.395, 9.619], [10.979, 4.384, 9.74], [8.099, 2.089, 9.062], [2.387, 6.685, 5.661], [5.952, 3.001, 8.967], [5.691, 7.027, 5.785], [8.751, 6.642, 1.356], [7.363, 0.681, 4.227], [2.64, 2.024, 6.249], [3.097, 2.964, 0.623], [8.188, 2.832, 2.279], [2.911, 9.319, 3.281], [6.504, 9.99, 6.06], [1.569, 8.389, 7.908], [2.388, 0.74, 2.385], [3.875, 9.691, 9.321], [0.815, 3.718, 7.69]]}}, "structure_relaxed_by_dft": {"cubic_cell_side_angstrom": 11.427, "positions_angstrom": {"C": [[4.439, 1.421, 5.91], [4.102, 5.891, 5.807], [2.714, 3.422, 7.492], [5.787, 3.948, 7.246], [3.602, 10.613, 7.687], [7.415, 2.061, 5.511], [1.837, 10.325, 2.044], [6.841, 1.569, 2.671], [8.139, 4.299, 3.407], [3.483, 10.565, 10.889]], "H": [[2.331, 3.869, 1.502], [3.998, 6.702, 8.627], [0.636, 0.674, 5.074], [1.082, 6.764, 2.587], [6.717, 1.382, 11.405], [11.36, 0.129, 3.468], [9.998, 7.239, 1.681], [11.385, 8.664, 0.92]], "N": [[5.3, 8.729, 6.076], [5.629, 4.219, 10.288], [8.13, 9.337, 6.22], [4.043, 0.966, 3.045], [4.709, 1.748, 8.842], [4.771, 2.988, 1.22], [2.011, 1.131, 9.272], [3.835, 5.701, 8.672], [2.691, 8.379, 9.256], [2.491, 8.207, 6.461], [8.946, 11.309, 4.335], [6.973, 6.793, 6.996], [6.43, 11.285, 7.284], [0.649, 6.94, 8.119], [6.124, 6.323, 4.198], [3.06, 3.544, 10.407], [5.935, 5.453, 1.504], [8.61, 4.737, 6.229], [3.355, 10.265, 4.727], [0.485, 10.81, 10.912], [7.759, 3.484, 0.72], [10.032, 10.72, 1.646], [2.321, 1.412, 0.737], [9.708, 2.02, 2.669], [3.625, 5.933, 2.877], [6.152, 10.934, 4.596], [3.624, 6.269, 11.322], [5.093, 3.559, 4.12]], "Si": [[0.511, 5.747, 6.845], [8.489, 11.319, 9.956], [9.884, 5.135, 3.55], [0.165, 10.121, 1.095], [8.475, 7.791, 7.012], [9.252, 10.737, 6.028], [4.054, 4.75, 7.265], [1.271, 1.786, 4.302], [8.502, 3.511, 5.052], [0.126, 6.655, 9.777], [5.109, 2.348, 2.79], [5.158, 10.448, 0.388], [4.863, 0.57, 7.529], [4.807, 8.748, 1.967], [6.07, 3.989, 0.524], [7.308, 5.099, 7.343], [4.495, 0.15, 4.521], [9.994, 0.305, 3.022], [3.674, 9.411, 6.22], [8.561, 10.508, 0.709], [10.694, 2.984, 3.798], [9.706, 8.191, 9.501], [2.31, 6.984, 3.408], [3.097, 2.458, 9.05], [0.102, 10.315, 7.456], [1.963, 0.297, 7.685], [7.828, 0.986, 7.051], [6.721, 0.476, 1.153], [8.916, 4.625, 11.387], [4.027, 4.998, 10.198], [7.103, 5.775, 2.843], [5.674, 2.812, 5.684], [4.492, 6.467, 1.436], [2.01, 0.31, 10.795], [8.075, 8.399, 11.182], [2.301, 7.452, 10.755], [6.427, 9.635, 10.019], [2.857, 9.315, 0.713], [4.666, 5.274, 4.137], [8.728, 4.418, 9.123], [9.779, 6.028, 5.838], [10.663, 10.426, 9.61], [10.988, 4.376, 9.664], [8.077, 2.098, 9.094], [2.376, 6.656, 5.672], [5.937, 3.003, 8.966], [5.692, 7.034, 5.791], [8.671, 6.671, 1.265], [7.365, 0.695, 4.225], [2.672, 2.04, 6.225], [3.093, 2.966, 0.607], [8.167, 2.83, 2.281], [2.922, 9.303, 3.283], [6.503, 9.997, 6.06], [1.543, 8.371, 7.89], [2.403, 0.714, 2.352], [3.863, 9.689, 9.292], [0.722, 3.551, 7.61]]}}, "run_times": ["melt and quenches on learned NEPs in LAMMPS, and an anneal on PET-MAD-S 1.6, 6 runs (104 to 107 atoms): 2,364 to 4,907 s each on 4 vCPUs (AMD EPYC, Intel Xeon).", "r²SCAN+rVV10 relaxation in VASP, 6 runs (104 to 107 atoms): 395 to 1,107 s each on 16 vCPUs (AMD EPYC, Intel Xeon).", "r²SCAN response to a field in VASP, 4 runs (104 to 107 atoms): 1,439 to 2,687 s each on 16 vCPUs (AMD EPYC).", "r²SCAN+rVV10 force constants in VASP, with no result: 677 s on 16 vCPUs (AMD EPYC).", "r²SCAN+rVV10 elastic constants in VASP, 6 runs (104 to 107 atoms): 622 to 1,866 s each on 16 vCPUs (AMD EPYC, Intel Xeon).", "HSE06 levels in VASP, 4 runs (104 to 107 atoms): 103 to 138 s each on 16 vCPUs (AMD EPYC, Intel Xeon).", "r²SCAN optical spectrum in VASP, 4 runs (104 to 107 atoms): 373 to 538 s each on 16 vCPUs (AMD EPYC, Intel Xeon).", "r²SCAN response to a field in VASP (again, by damped steps, as the Born charges had missed their sum rule), 2 runs (104 to 105 atoms): 2,644 to 5,941 s each on 16 vCPUs (AMD EPYC, Intel Xeon).", "r²SCAN+rVV10 force constants in VASP, 3 runs (104 to 107 atoms): 428 to 778 s each on 16 vCPUs (AMD EPYC, Intel Xeon)."]}